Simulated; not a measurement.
{"molecule": "WCl5(NEt2)", "what": "The cross section and rate for the ionisation of pentachloro(diethylamido)tungsten by electrons, with its polarisability, in the gas", "formula": "C4H10Cl5NW", "ligands": {"NEt2": "diethylamido"}, "about": "Each species is calculated as one molecule in vacuum, in its lowest form found. Molecules are chosen to fill series, and some have never been made.", "series": ["The ions of WCl5X, in the gas"], "method": {"structure": "The lowest form found of the neutral, a singlet, from starts that the learned potential OrbMol-v2 proposed. It was relaxed in ωB97X-D3(BJ), in PySCF.", "cross_section": "The binary-encounter-Bethe (BEB) model of Kim and Rudd (Phys. Rev. A 50, 3954), a formula with no fitted constant, on the binding and kinetic energies of Hartree–Fock orbitals from PySCF 2.15.1. Those are in def2-TZVP. The level with the largest share (97%) of the orbital that ωB97X-D3(BJ)'s ion lacks is moved to ωB97M-V's vertical ionisation energy, as is any that lies above that, and the others keep Hartree–Fock's energies, which are often too deep. The rates depend strongly on those levels, so they're rougher than the peak. It's the total over all the ions that a collision gives, but leaves out excitation followed by autoionisation. Orbitals of like energies are listed together. Atoms beyond Ne have that basis uncontracted, and SBKJC core potentials, after Huo and Kim (Chem. Phys. Lett. 319, 576). Ionisation from those cores is left out.", "on_G₀W₀'s_levels": "The same sum, on ωB97X-D3(BJ)'s orbitals in that basis, with their binding energies from PySCF's G₀W₀ (density-fitted, by analytic continuation), and with no level moved. Each estimates a band of the photoelectron spectrum, without spin–orbit coupling, though beyond about 20 eV a real band often breaks up into satellites. Levels that DFT puts deeper than 40 eV only keep DFT's energies, and are marked so. A level's make-up is Löwdin's, in the free atoms' orbitals.", "dipole_and_polarisability": "ωB97M-V without its VV10 term, in PySCF, with all electrons in x2c-TZVPPall and diffuse functions. The polarisability is the electronic part alone, from the dipole in small static fields."}, "checks_against_measurements": ["On 1 measured peak cross section of a transition metal's compound, BEB on Hartree–Fock's levels is off by 0.30 Å² (2.0%), but that is too few to judge. BEB on G₀W₀'s levels is off by 9.7%.", "The rates, and the cross sections away from the peak, aren't checked.", "On 23 measured first photoelectron bands of transition metals' compounds (mostly closed shells), G₀W₀ is off by a mean of 0.25 eV (2.6%) and at most 0.7 eV, which passes the limit of 5% that was set beforehand. Their deeper levels aren't checked.", "On 16 measured polarisabilities (of hydrides, halides, three metallocenes and OsO4), ωB97M-V is off by a mean of 0.31 Å³ (3.6%), which passes the limit of 6% that was set beforehand, as do its trends. It had no case like this one, so this counts as unchecked."], "vertical_ionisation_energy_eV": {"ωB97M-V": 9.51, "PBE0-D3(BJ)": 9.26, "r²SCAN-D4": 9.08, "B2GP-PLYP-D3(BJ)": 9.52}, "Hartree–Fock_orbitals_[binding_eV,kinetic_eV,electrons]": [[10.8, 39.2, 2, "moved to the ionisation energy"], [11.6, 25.8, 6], [12.3, 29.9, 2], [12.4, 25.2, 4], [12.6, 24.4, 2], [13.5, 30.8, 2], [13.6, 26.8, 2], [14.1, 25.7, 2], [14.5, 29.6, 4], [14.7, 24.5, 4], [15.1, 27.0, 4], [15.5, 27.6, 4], [16.4, 28.7, 2], [16.5, 24.8, 2], [16.7, 28.4, 2], [17.1, 31.8, 4], [18.9, 29.0, 2], [19.8, 29.6, 2], [22.5, 38.8, 2], [24.7, 35.0, 2], [27.4, 39.1, 2], [28.9, 33.9, 2], [29.2, 16.1, 4], [29.5, 18.9, 2], [29.7, 15.9, 2], [30.4, 14.4, 2], [34.3, 47.0, 2], [59.2, 50.6, 6], [99.9, 37.2, 2], [306.8, 435.9, 8], [425.8, 602.0, 2]], "BEB_cross_section_Å²": {"10 eV": 0.063, "12 eV": 0.447, "15 eV": 3.0, "20 eV": 9.98, "30 eV": 20.2, "50 eV": 28.8, "70 eV": 30.7, "100 eV": 30.0, "200 eV": 23.7, "500 eV": 13.8, "1000 eV": 8.37}, "its_peak": {"eV": 75, "Å²": 30.8}, "BEB_rate_coefficient_for_Maxwellian_electrons_m³_per_s": {"kT = 2 eV": {"value": 4.7e-16, "with_the_methods'_highest_and_lowest_ionisation_energies": [4.7e-16, 5.1e-16]}, "kT = 3 eV": {"value": 4.6e-15, "with_the_methods'_highest_and_lowest_ionisation_energies": [4.5e-15, 4.8e-15]}, "kT = 5 eV": {"value": 3.4e-14, "with_the_methods'_highest_and_lowest_ionisation_energies": [3.4e-14, 3.5e-14]}, "kT = 10 eV": {"value": 2e-13, "with_the_methods'_highest_and_lowest_ionisation_energies": [2e-13, 2e-13]}}, "on_G₀W₀'s_levels": {"G₀W₀_levels_[binding_eV,kinetic_eV,electrons,make-up]": [[9.9, 40.1, 2, "38% N 2p, 38% Cl 3p"], [10.5, 26.1, 6, "99% Cl 3p"], [11.1, 31.1, 2, "79% Cl 3p"], [11.3, 25.2, 6, "98% Cl 3p"], [12.2, 31.1, 2, "42% Cl 3p, 26% C 2p"], [12.3, 27.9, 2, "73% Cl 3p"], [12.7, 25.8, 2, "84% Cl 3p"], [13.1, 24.2, 2, "77% Cl 3p"], [13.3, 30.4, 4, "38% C 2p, 26% H 1s"], [13.6, 26.3, 2, "34% Cl 3p, 31% C 2p"], [13.7, 29.1, 4, "39% C 2p, 28% Cl 3p"], [13.9, 24.4, 2, "55% Cl 3p, 23% W 5d"], [14.4, 29.4, 2, "61% Cl 3p, 30% W 5d"], [14.4, 29.4, 2, "50% C 2p, 34% H 1s"], [14.7, 25.0, 2, "71% Cl 3p"], [15.4, 28.7, 2, "62% C 2p, 28% H 1s"], [15.4, 32.5, 4, "46% C 2p"], [17.1, 29.5, 2, "49% C 2p, 22% N 2p"], [17.7, 29.2, 2, "47% C 2p, 20% N 2p"], [19.8, 39.7, 2, "30% H 1s, 26% C 2s"], [21.8, 35.9, 2, "35% C 2s, 30% H 1s"], [23.8, 40.1, 2, "41% C 2s, 25% H 1s"], [24.2, 16.2, 4, "92% Cl 3s"], [24.7, 16.1, 2, "84% Cl 3s"], [24.7, 19.4, 2, "78% Cl 3s"], [24.9, 34.4, 2, "47% C 2s, 20% Cl 3s"], [25.2, 14.5, 2, "77% Cl 3s"], [28.8, 47.3, 2, "42% N 2s, 26% C 2s"], [52.9, 50.4, 6, "98% W 5p", "DFT's"], [88.9, 37.5, 2, "97% W 5s", "DFT's"], [280.8, 435.5, 8, "99% C 1s", "DFT's"], [394.3, 601.4, 2, "100% N 1s", "DFT's"]], "BEB_cross_section_Å²": {"10 eV": 0.0166, "12 eV": 1.17, "15 eV": 5.45, "20 eV": 14.2, "30 eV": 25.9, "50 eV": 35.0, "70 eV": 36.6, "100 eV": 35.1, "200 eV": 27.3, "500 eV": 15.7, "1000 eV": 9.47}, "its_peak": {"eV": 70, "Å²": 36.6}, "BEB_rate_coefficient_for_Maxwellian_electrons_m³_per_s": {"kT = 2 eV": 8.1e-16, "kT = 3 eV": 7.2e-15, "kT = 5 eV": 4.9e-14, "kT = 10 eV": 2.6e-13}, "agreement": "Its first level, at 9.85 eV, is 4% above ωB97M-V's vertical ionisation energy. Its peak is 19% above that on Hartree–Fock's levels, and its rate at kT = 3 eV is 58% above theirs."}, "in_ωB97M-V": {"dipole_moment_D": 6.15, "mean_polarisability_Å³": 28.2}, "atoms_in_ωB97X-D3(BJ)_Å": "W 0.000 0.000 0.000; Cl 2.027 0.059 1.083; Cl -1.058 -0.207 2.034; Cl -0.141 2.310 0.218; Cl 1.051 0.306 -2.025; Cl -2.030 0.016 -1.078; C 1.959 -3.417 0.549; C 0.611 -2.791 0.890; N 0.117 -1.902 -0.179; C -0.278 -2.628 -1.403; C -1.536 -3.466 -1.201; H 1.893 -4.130 -0.286; H 2.332 -3.966 1.428; H 2.694 -2.640 0.294; H 0.689 -2.208 1.813; H -0.156 -3.562 1.064; H 0.575 -3.253 -1.709; H -0.437 -1.896 -2.200; H -1.375 -4.309 -0.514; H -2.357 -2.845 -0.815; H -1.848 -3.882 -2.171", "run_times": ["ωB97X-D3(BJ) relaxations of a neutral species, with its vibrations, and its single points in four functionals and with spin–orbit coupling, and its ions at that structure, its Hartree–Fock orbitals and its dipole in small fields, in PySCF (21 atoms): 3,265 s on 16 vCPUs (AMD EPYC).", "ωB97X-D3(BJ) single points of a neutral and its cation, with the neutral's Hartree–Fock orbitals and G0W0 levels, in PySCF (21 atoms): 803 s on 16 vCPUs (AMD EPYC)."]}